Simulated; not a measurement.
{"formula": "Ba2CuTaS6", "space_group": "P-3m1", "property": "magnetic ground state among collinear orders", "method": {"name": "r²SCAN", "program": "our DFT code", "known_error": "On metals with no moment on V to Ni or in an f shell in our tests, it told rightly whether a magnet has a net moment or is an antiferromagnet in 4 of 7, gave moments to 7 of 18 that have no magnetic order, and made weak magnets' moments several times too large. Its competing phases and elements may have used any of our builds. Put on one zero, their energies agreed within 0.13 meV per atom in nine of ten, but about one magnetic run in fifty ended in another state."}, "notes": ["The moments are spins alone, and a site's is that within a sphere whose radius is about 0.4 of its atom's shortest bond.", "The values with spin–orbit coupling rest on a further run, with no atom moved and the spins started along c. All the others leave it out."], "caution": "Some of these results are doubtful; see the notes after them.", "structure": {"cell": {"a": 6.728, "c": 5.801}, "sites": [["Ba", "2d", "1/3", "2/3", 0.2291], ["Cu", "1a", 0, 0, 0], ["Ta", "1b", 0, 0, 0.5], ["S", "6i", 0.1673, 0.8327, 0.7537]], "relaxed_in": "r²SCAN", "starting_structure": "a calculated one from the Alexandria database"}, "values": {"magnetic_order": "antiferromagnetic", "kind_of_order_is_decided_in_this_method": true, "net_moment_μB_per_formula_unit": 0.0, "site_moments_μB": {"Cu": [0.31, -0.31], "S": [0.08, -0.08]}, "with_spin_orbit": {"sizes_of_spin_moments_μB": {"Cu": 0.34}}, "without_it_on_the_same_k_points": {"sizes_of_spin_moments_μB": {"Cu": 0.34}}, "list_of_orders": [{"order": "the ground state's order (spins opposed in none of the Cu–Cu pairs at 5.80 Å and 2/3 at 6.73 Å)", "energy_meV_per_magnetic_atom": -12.8}, {"order": "spins opposed in all of the Cu–Cu pairs at 5.80 Å and 2/3 at 6.73 Å", "energy_meV_per_magnetic_atom": -7.9}, {"order": "no moments", "energy_meV_per_magnetic_atom": 0}]}, "ground_state": {"method": "r²SCAN", "program": "our DFT code", "energy_above_hull_meV_per_atom": 85}, "repeats": [{"of": "relaxation and ground state", "report": ["VASP calculated Ba₂CuTaS₆ again in r²SCAN, from our DFT code's structure and magnetic order, with VASP's own PAW files and energies of the elements. Our DFT code's values are in brackets.", "Nothing was relaxed, since that structure is held short of its minimum, so the cell and positions haven't been checked.", "Formation energy: −1.408 eV per atom (−1.405).", "Gap: 0.00 eV (0.00).", "Largest site moment: 0.32 μB (0.31).", "The repeat ended in the magnetic order that it was started in.", "The repeat started only from the ground state's magnetic order, so it doesn't test which order is lowest."], "run_times": {"this_calculation": ["VASP, r²SCAN single point (20 atoms, 180 k-points, spin-polarised): 23 min on 16 vCPUs (AMD EPYC).", "VASP, r²SCAN single point with band energies (20 atoms, 180 k-points, bands at 110 k-points, spin-polarised): 16 min on 32 vCPUs (Intel Xeon).", "Together these used 14 vCPU-hours."]}}], "notes_on_the_results": {"notes": ["By their coarse meshes of k-points, the list's energies can be several meV off.", "Spins are parallel out to 5.80 Å, and opposed in 2/3 of the Cu–Cu pairs at 6.73 Å and in 2/3 at 8.88 Å. The spins form alternating (100) layers, 5.8 Å apart. Only some starts reach its moments, and DFT often gives such a metal moments that the real one lacks, so this one's may not be real.", "This is the lowest state found from six collinear starts. The list's distances and energies, per Cu, are from rougher runs with fewer k-points, on the structure relaxed from parallel spins. With the full k-points, this state lies 11.6 meV per Cu below the state without moments. Relaxing the crystal in its magnetic order failed or led to another order, so its structure is not its own minimum."]}}